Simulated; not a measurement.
{"formula": "PdTe", "space_group": "R-3m", "property": "optical response and colour of a metal", "method": {"name": "r²SCAN+rVV10", "program": "dft", "known_error": "In our tests on 21 metals, its reflectance near 633 nm missed the measured one by 4 percentage points in the median, but by 19 to 28 in copper, TiN and AuAl₂, and in an earlier test by 38 in VN."}, "notes": ["The spectrum is that of independent particles, without local fields or spin–orbit coupling. The free electrons' damping isn't calculated, but taken as 0.1 eV. The transitions between bands are smeared by 0.1 eV, and their lifetimes, which would smooth peaks and dips, are left out.", "A reflectance is a flat surface's at normal incidence, and the colour is that of its mirror reflection in daylight. They and ε are means over polarisations. The film is free-standing and has that mean ε, and the sunlight is AM1.5G. The sphere is far smaller than the wavelength, and a value for a range is a mean over photon energy.", "Local fields would change ε most for light polarised perpendicular to its layers.", "The lowest plasmon is taken as the first energy at which ε₁ rises through zero with an ε₂ under 2, or under 5 if that zero is sharp. The strongest peak of energy loss can lie far higher. Over 8 eV ε₁ often grazes zero, so the plasmon can be many eV wide, and another zero could have counted. Its energy hasn't been tested against measurement."], "structure": {"cell": {"a": 4.005, "c": 19.559}, "sites": [["Pd", "6c", 0, 0, 0.1314], ["Te", "6c", 0, 0, 0.4026]], "relaxed_in": "r²SCAN+rVV10", "starting_structure": "a calculated one from the Alexandria database"}, "values": {"unscreened_plasma_energy_of_free_electrons_eV": 6.27, "least_unscreened_plasma_energy_over_polarisations_eV": 5.17, "polarisation_of_plasmon_and_onset": "across c", "lowest_plasmon_eV": 14.99, "interband_onset_eV": null, "reflectance_percent": {"450 nm": 57, "550 nm": 74, "633 nm": 77, "650 nm": 78}, "permittivity_at_633_nm": {"ε1": -17, "ε2": 12}, "interband_ε2": {"0.5 eV": 53, "0.75 eV": 37, "1 eV": 34, "1.25 eV": 33, "1.5 eV": 28, "2 eV": 10, "3 eV": 4.4, "5 eV": 5.8}, "plasmonic_quality_−ε1/ε2_at_633_nm": 1.4, "colour_CIELAB": {"L*": 89, "a*": -3, "b*": 14, "C*": 14}, "sunlight_absorbed_by_an_opaque_piece_percent": 28, "daylight_through_a_10_nm_film_percent": 38, "width_of_hyperbolic_range_eV": 0.0, "absorption_of_a_small_sphere_in_water_um2_per_um3": {"400 to 700 nm": 32, "700 to 1350 nm": 3.3}, "mean_interband_ε2_from_800_to_2500_nm": 36}, "ground_state": {"method": "r²SCAN+rVV10", "program": "dft", "energy_above_hull_meV_per_atom": 72, "magnetic_order": "none"}, "notes_on_the_results": {"notes": ["The free electrons' plasma energy is 6.27 eV (6.8 across c and 5.2 along c). The plasmon is given for light polarised across c, where the crystal conducts best. That polarisation's ε₁ first rises through zero at 3.46 eV, but with an ε₂ of 5.4 that is too damped to count as a plasmon. The lowest zero that is sharp, or has little loss, is the plasmon at 14.99 eV.", "Up to 8 eV, the mean ε₂ of the transitions between bands has local peaks of 54 at 0.5 eV and 7.5 at 5.6 eV. For light polarised across c, the ε₂ of the transitions between bands is already over 1 at 0.3 eV, the lowest energy that is looked at, so no onset is given. A clear window, in which it stays under 1 just above the plasmon, is looked for only where the plasmon lies under 5 eV.", "At 633 nm, depending on the polarisation, it reflects 78% across c and 76% along c, a contrast of 2 points.", "Between 0.5 and 5 eV, a small sphere of it in water absorbs with its most prominent peak at 2.85 eV, where its cross-section for each volume is 60 μm² per μm³ and ε is −1.3 + 3.6i for the polarisation that absorbs most. The sphere's plasmon needs ε₁ near −3.5 and a small ε₂.", "From 4.76 eV to 5.70 eV, ε₁ is negative for one polarisation and positive for another, and that is the widest of several such stretches. But to count as hyperbolic it has to be larger in size than ε₂ in both, and no such range is 0.05 eV wide. Within that stretch it comes nearest at 5.48 eV, where ε is 2.3 + 7.1i across c and −2.2 + 6.9i along c.", "The remaining notes are on the crystal's structure and ground state.", "Another structure of this formula, a measured one (COD 1538227) in space group P6_3/mmc, lies 58 meV per atom below the crystal."]}, "run_times": {"this_property": ["r²SCAN+rVV10 single point with independent-particle optics (4 atoms, 864 k-points, 72 bands, k·p interpolation between the k-points): 56 s on 4 vCPUs (AMD EPYC)."]}}